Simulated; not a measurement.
{"formula": "Li4Ca2MgSi2N6", "space_group": "C2/m", "property": "point defect", "of": {"defect": "Cu on Mg's site"}, "method": {"name": "HSE06 supercell at one k-point, with the atoms held where r²SCAN left them after a search in PBEsol, and corrected for its size", "program": "VASP 6.6.1, with our DFT code for the band gap and the permittivities, and pydefect 0.10.1 for the correction", "known_error": "Twelve levels of V to Ni in five semiconductors, none an oxide or halide, lay 0.2 eV too near the valence band on average and up to 0.75."}, "notes": ["Charges from +1 to −3 were calculated, in a supercell of 90 atoms whose images lie 9.8 Å apart. There, at one mean-value k-point, away from Γ, VASP relaxed 18 defect structures with PBEsol, and then, with r²SCAN, the best at each charge that the defect held. A relaxation stops, often at its first step in the second functional, once it is predicted to gain under 4 meV more in the first or 8 meV in the second, and that gain is counted. One that runs out of steps may have up to 50 meV left. The size correction (after Kumagai and Oba) uses a static permittivity of 10 to 31 by axis.", "Where Cu has a partly filled d or f shell, its levels are less sure, since its structures and spins come from semilocal functionals, and a hybrid too can misplace such a shell.", "Each charge's spin was chosen at a k-point that splits degenerate levels, and in PBEsol unless another came close there, so a higher one may be the true one. Only the nearest neighbours are listed, so longer bonds may be left out.", "The remaining notes are on the crystal's structure and ground state.", "The gap in r²SCAN is typically 20 to 30% too narrow, by our tests."], "caution": "Some of these results are doubtful; see the notes after them.", "structure": {"cell": {"a": 5.876, "b": 9.774, "c": 5.597, "beta": 94.88}, "sites": [["Li", "8j", 0.1611, 0.1711, 0.6244], ["Ca", "4g", 0, 0.3221, 0], ["Mg", "2a", 0, 0, 0], ["Si", "4i", 0.3213, 0, 0.3674], ["N", "4i", 0.378, 0, 0.6873], ["N", "8j", 0.1776, 0.1442, 0.2521]], "relaxed_in": "r²SCAN", "starting_structure": "a calculated one from the Materials Project"}, "values": {"host_band_gap_eV": 4.59, "stable_charges": [1, 0, -1], "transition_levels": [{"charges": "+1/0", "above_valence_band_eV": 0.82, "below_conduction_band_eV": 3.77}, {"charges": "0/-1", "above_valence_band_eV": 2.38, "below_conduction_band_eV": 2.21}]}, "ground_state": {"method": "r²SCAN", "program": "our DFT code", "energy_above_hull_meV_per_atom": 0, "magnetic_order": "none"}, "notes_on_the_results": {"notes": ["VASP then ran HSE06 on three of the defect's structures and on the perfect cell, with the atoms held. Those are the states that were stable in r²SCAN or might become so, with any other spin that lay lowest in PBEsol but that neither of the two could hold, and the hybrid hasn't tested any other charge. The valence-band top is the perfect cell's highest level, moved by r²SCAN's step from its k-point to the true top, and the gap of 4.6 eV is HSE06's by our DFT code.", "As the Fermi level rises through the gap, the defect's charge goes from +1 to 0, then −1. (+1/0) lies 0.82 eV above the valence-band top and 3.77 eV below the conduction-band bottom. (0/−1) lies 2.38 eV above the valence-band top and 2.21 eV below the conduction-band bottom.", "Counting from the valence-band top, the study from r²SCAN's energies, in the same gap, has (+1/0) at 1.19 eV; (0/−1) at 2.49 eV.", "At a charge of −1, it has 2 N at 2.06 Å and 2 Si at 2.68 Å, where Mg had 4 N at 2.19 Å and 2 Si at 2.67 Å (of which 2 N are now 2.55 to 2.58 Å away), and lies 0.4 Å off the site. At a charge of 0, with one unpaired electron and 55% of the atoms' spin on one Cu, it has 4 N at 2.16 Å and 2 Si at 2.66 Å, where Mg had 4 N at 2.19 Å and 2 Si at 2.67 Å. At a charge of +1, it has 4 N at 2.06 Å and 2 Si at 2.66 Å, where Mg had 4 N at 2.19 Å and 2 Si at 2.67 Å.", "HSE06 often makes so wide a gap too narrow, by a few tenths of an eV or, in the widest, by over 2 eV, so levels may lie further from one edge or both than is given, and one just inside the true gap may be missed."]}, "run_times": {"this_property": ["Our DFT code, r²SCAN single point (15 atoms, 60 k-points): 8 s on 4 vCPUs (AMD EPYC).", "Our DFT code, HSE06 single point with band energies (15 atoms, 36 k-points, bands at 5 k-points): 34 s on 16 vCPUs (AMD EPYC).", "Our DFT code, r²SCAN single point with band energies (15 atoms, 126 k-points, bands at 4 k-points): 12 s on 4 vCPUs (AMD EPYC).", "Our DFT code, r²SCAN DFPT Γ-point phonons, permittivity and Born charges with their ground state (15 atoms, 60 k-points, further k-points of its own for the field's response): 26 s on 16 vCPUs (AMD EPYC).", "Our DFT code, r²SCAN DFPT Γ-point phonons with their ground state (15 atoms, 240 k-points): 39 s on 16 vCPUs (AMD EPYC).", "pydefect, finite-size charge corrections, 18 runs: 2 to 3 s each on 4 vCPUs, summing to 38 s.", "Its runs, timed or not, include those on the perfect crystal, and the semilocal search for the defect's structures."]}}